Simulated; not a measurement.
{"formula": "Ir2PtZn8", "space_group": "Cmmm", "property": "Bader charges", "method": {"name": "r²SCAN, with Bader's analysis of the density", "program": "our DFT code", "known_error": "In our tests on over 100 crystals, our DFT code's and VASP's mean charges of an element differed by 0.01 e in the median, and by about 0.3 e at most, in perchlorates, where our DFT code's match a calculation with all the electrons."}, "notes": ["A Bader charge is not an oxidation state: in a salt it's usually smaller, and in an alloy it also counts how the atoms share the space.", "Our own script averages the atoms' charges, and gives any maximum of the density on a bond between two like atoms of a non-metal or metalloid to those atoms.", "Electrons between the atoms, as in an electride, count as an atom's unless the density has a maximum there.", "The values leave out spin–orbit coupling."], "values": {"mean_charges_e": {"Ir": -1.05, "Pt": -1.25, "Zn": 0.42}, "mean_basin_volumes_Å3": {"Ir": 20.2, "Pt": 21.6, "Zn": 12.7}}, "structure": {"cell": {"a": 7.775, "b": 10.149, "c": 4.149}, "sites": [["Ir", "4i", 0, 0.1248, 0], ["Pt", "2c", 0.5, 0, 0.5], ["Zn", "4h", 0.1683, 0, 0.5], ["Zn", "4j", 0, 0.2531, 0.5], ["Zn", "8p", 0.1664, 0.3644, 0]], "relaxed_in": "r²SCAN", "starting_structure": "a calculated one from the Alexandria database"}, "ground_state": {"method": "r²SCAN", "program": "our DFT code", "energy_above_hull_meV_per_atom": 81, "magnetic_order": "none"}, "run_times": {"this_property": ["Our DFT code, r²SCAN single point with Bader charges (11 atoms, 540 k-points): 43 s on 4 vCPUs (AMD EPYC)."]}}